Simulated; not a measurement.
{"formula": "BaLaMg6", "space_group": "Amm2", "property": "electric field gradients and quadrupole couplings", "method": {"name": "r²SCAN", "program": "dft", "known_error": "In our tests on 74 crystals, 83 quadrupole couplings of various elements lay typically 10% from the measured ones, and within 25% four times in five, though small ones can be far off."}, "notes": ["The gradients are for atoms at rest. Vzz is the tensor's principal value of largest size. A coupling is the size of eQVzz/h, for the isotope's tabulated quadrupole moment Q (Stone, IAEA, INDC(NDS)-0833, 2021). A site's number counts its element's sites in the structure's order."], "caution": "Some of these results are doubtful; see the notes after them.", "structure": {"cell": {"a": 5.317, "b": 7.493, "c": 12.075}, "sites": [["Ba", "2a", 0, 0, 0], ["La", "2b", 0.5, 0, 0.3019], ["Mg", "2a", 0, 0, 0.482], ["Mg", "2b", 0.5, 0, 0.8032], ["Mg", "4d", 0, 0.2183, 0.7377], ["Mg", "4e", 0.5, 0.2067, 0.5649]], "relaxed_in": "r²SCAN", "starting_structure": "a calculated one from the Materials Project"}, "values": {"sites": {"Ba": {"Vzz_1e21_V_per_m2": -2.24, "asymmetry": 0.23, "isotope": "137Ba", "quadrupole_coupling_size_MHz": 12.8, "highest_NQR_line_MHz": 6.45}, "La": {"Vzz_1e21_V_per_m2": 4.49, "asymmetry": 0.41, "Vzz_axis": "along a", "isotope": "139La", "quadrupole_coupling_size_MHz": 22.4, "highest_NQR_line_MHz": 4.71}, "Mg1": {"Vzz_1e21_V_per_m2": -0.73, "asymmetry": 0.8, "isotope": "25Mg", "quadrupole_coupling_size_MHz": 3.52, "highest_NQR_line_MHz": 0.962}, "Mg2": {"Vzz_1e21_V_per_m2": 1.08, "asymmetry": 0.93, "isotope": "25Mg", "quadrupole_coupling_size_MHz": 5.22, "highest_NQR_line_MHz": 1.4}, "Mg3": {"Vzz_1e21_V_per_m2": -0.47, "asymmetry": 0.88, "isotope": "25Mg", "quadrupole_coupling_size_MHz": 2.24, "highest_NQR_line_MHz": 0.606}, "Mg4": {"Vzz_1e21_V_per_m2": -1.26, "asymmetry": 0.48, "isotope": "25Mg", "quadrupole_coupling_size_MHz": 6.06, "highest_NQR_line_MHz": 1.75}}}, "ground_state": {"method": "r²SCAN", "program": "dft", "energy_above_hull_meV_per_atom": 116, "magnetic_order": "none"}, "notes_on_the_results": {"notes": ["At Ba, Mg1, Mg2, Mg3 and Mg4, a coarser mesh of k-points may change the gradient by up to a quarter, or by 0.04 × 10²¹ V/m² where it is small.", "Where the asymmetry is near 1, Vzz's sign and axis say little.", "The remaining notes are on the crystal's structure and ground state.", "Learned potentials relaxed some other structures of this formula and put them higher, and DFT didn't calculate them, so one may still be lower."]}, "run_times": {"this_property": ["r²SCAN single point with electric field gradients, 2 runs (8 atoms): 24 s (864 k-points) and 29 s (1,872 k-points) on 16 vCPUs."]}}